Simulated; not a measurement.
{"formula": "Cu6As4S9", "space_group": "P1", "property": "point defect", "of": {"defect": "Fe on As's site", "site": ["As", "1a", 0.8713, 0.2854, 0.3738]}, "method": {"name": "HSE06 supercell at one k-point, with the atoms held where r²SCAN left them after a search in PBEsol, and corrected for its size", "program": "VASP 6.6.1, with our DFT code for the band gap and the permittivities, and pydefect 0.10.1 for the correction", "known_error": "Twelve levels of V to Ni in five semiconductors, none an oxide or halide, lay 0.2 eV too near the valence band on average and up to 0.75."}, "notes": ["Where Fe has a partly filled d or f shell, its levels are less sure, since its structures and spins come from semilocal functionals, and a hybrid too can misplace such a shell.", "Only the nearest neighbours are listed, so longer bonds may be left out.", "The remaining notes are on the crystal's structure and ground state.", "r²SCAN puts Cu's and Ag's filled d levels too high, so such a compound's gap is typically 0.6 to 1.1 eV too narrow, and can close."], "caution": "Some of these results are doubtful; see the notes after them.", "values": {"host_band_gap_eV": 1.11, "stable_charges": [0, -1, -2], "transition_levels": [{"charges": "0/-1", "above_valence_band_eV": null, "below_conduction_band_eV": null}, {"charges": "-1/-2", "above_valence_band_eV": 0.72, "below_conduction_band_eV": 0.39}]}, "structure": {"cell": {"a": 9.078, "b": 9.07, "c": 9.829, "alpha": 90.11, "beta": 107.75, "gamma": 109.44}, "sites": [["Cu", "1a", 0, 0, 0], ["Cu", "1a", 0.0441, 0.3502, 0.8063], ["Cu", "1a", 0.1327, 0.0503, 0.3971], ["Cu", "1a", 0.3369, 0.4508, 0.5994], ["Cu", "1a", 0.378, 0.7764, 0.4043], ["Cu", "1a", 0.4468, 0.143, 0.1904], ["Cu", "1a", 0.4979, 0.4978, 0.9969], ["Cu", "1a", 0.5759, 0.1692, 0.6014], ["Cu", "1a", 0.647, 0.5259, 0.3848], ["Cu", "1a", 0.6911, 0.9051, 0.1918], ["Cu", "1a", 0.8043, 0.5962, 0.8066], ["Cu", "1a", 0.8518, 0.9369, 0.6099], ["As", "1a", 0.091, 0.6983, 0.6134], ["As", "1a", 0.1764, 0.3894, 0.2177], ["As", "1a", 0.2558, 0.7536, 0.999], ["As", "1a", 0.2811, 0.0657, 0.7817], ["As", "1a", 0.5095, 0.8319, 0.7843], ["As", "1a", 0.756, 0.2549, 1.0007], ["As", "1a", 0.8713, 0.2854, 0.3738], ["As", "1a", 0.9286, 0.6106, 0.2052], ["S", "1a", 0.054, 0.1022, 0.8004], ["S", "1a", 0.0816, 0.4387, 0.5982], ["S", "1a", 0.1313, 0.7963, 0.3941], ["S", "1a", 0.2015, 0.1509, 0.2019], ["S", "1a", 0.2493, 0.4914, 1.0094], ["S", "1a", 0.3359, 0.1976, 0.6002], ["S", "1a", 0.4014, 0.5328, 0.3963], ["S", "1a", 0.4363, 0.8856, 0.2058], ["S", "1a", 0.4889, 0.2433, 0.9887], ["S", "1a", 0.549, 0.5988, 0.7955], ["S", "1a", 0.5932, 0.9258, 0.5995], ["S", "1a", 0.6343, 0.2735, 0.4048], ["S", "1a", 0.6999, 0.6543, 0.1972], ["S", "1a", 0.7409, 0.9893, 0.9866], ["S", "1a", 0.7831, 0.3352, 0.7942], ["S", "1a", 0.8367, 0.6815, 0.5946], ["S", "1a", 0.8799, 0.0429, 0.4027], ["S", "1a", 0.9964, 0.7473, 0.0107]], "relaxed_in": "r²SCAN", "starting_structure": "a measured one from the Crystallography Open Database"}, "ground_state": {"method": "r²SCAN", "program": "our DFT code", "energy_above_hull_meV_per_atom": 32, "magnetic_order": "none"}, "notes_on_the_results": {"notes": ["Charges from +1 to −3 were calculated, in a supercell of 76 atoms whose images lie 10.5 Å apart. There, at one mean-value k-point, away from Γ, VASP relaxed 29 defect structures with PBEsol, and then, with r²SCAN, the best at each charge that the defect held. A relaxation stops, often at its first step in the second functional, once it is predicted to gain under 4 meV more in the first or 8 meV in the second, and that gain is counted. One that runs out of steps may have up to 50 meV left. The size correction (after Kumagai and Oba) uses a static permittivity of 13.0 to 15.3 by axis, from our DFT code's perturbation theory with r²SCAN. That functional gives this crystal a direct gap of only 0.52 eV, so the permittivity is a rough one, from a coarse k-mesh that avoids the points of high symmetry. Of three sites it is on the one that is lowest at a charge of −1, by 0.21 and 0.82 eV in PBEsol. Its other charges were started only there, and on another site its levels may differ. Of the eight sites that As has, only three were calculated.", "VASP then ran HSE06 on six of the defect's structures and on the perfect cell, with the atoms held. Those are the states that were stable in r²SCAN or might become so, with any other spin that lay lowest in PBEsol but that neither of the two could hold, and the hybrid hasn't tested any other charge. The valence-band top is the perfect cell's highest level, moved by r²SCAN's step from its k-point to the true top, and the gap of 1.1 eV is HSE06's by our DFT code.", "A carrier is widely spread in the hybrid. In so small a cell its exchange with itself and the size correction then make its level too deep, so that isn't settled. In our tests such acceptors came out 0.15 to 0.35 eV deeper than measured.", "As the Fermi level rises through the gap, the defect's charge goes from 0 to −1, then −2. (0/−1) isn't settled, and came out 0.13 eV above the valence-band top and 0.98 eV below the conduction-band bottom. (−1/−2) lies 0.72 eV above the valence-band top and 0.39 eV below the conduction-band bottom. No positive state was found to be stable in the gap (though the crossing (+1/0) lies only 0.13 eV inside the valence band).", "Counting from the valence-band top, the study from r²SCAN's energies, in the same gap, has (0/−1) not settled; (−1/−2) at 0.82 eV.", "At a charge of −1, with four unpaired electrons and 82% of the atoms' spin on one Fe, it has 3 S at 2.17 to 2.29 Å, where As had 3 S at 2.23 to 2.47 Å, and lies 0.4 Å off the site. At a charge of −2, with three unpaired electrons and 83% of the atoms' spin on one Fe, it has 3 S at 2.19 to 2.31 Å and 1 As at 2.47 Å, where As had 3 S at 2.23 to 2.47 Å, and lies 0.4 Å off the site, and one As atom has moved 0.8 Å towards the defect's site. At a charge of 0, with three unpaired electrons and 80% of the atoms' spin on one Fe, it has 3 S at 2.17 to 2.28 Å, where As had 3 S at 2.23 to 2.47 Å, and lies 0.4 Å off the site.", "At a charge of −2, HSE06 leaves a force of 0.8 eV/Å, net of any in the perfect cell, on an atom, so that state might gain up to some tenths of an eV by relaxing. At a charge of 0 a carrier has a wide orbital, which in so small a cell gains up to 0.09 eV too much by exchange with itself, so it may be bound that much less."]}, "run_times": {"this_property": ["Our DFT code, r²SCAN single point (38 atoms, 18 k-points): 11 s on 16 vCPUs (AMD EPYC).", "Our DFT code, HSE06 single point with band energies (38 atoms, 12 k-points, bands at 3 k-points): 6.2 min on 32 vCPUs (AMD EPYC).", "Our DFT code, r²SCAN single point with band energies (38 atoms, 36 k-points, bands at 4 k-points): 49 s on 16 vCPUs (AMD EPYC).", "Our DFT code, r²SCAN DFPT permittivity and Born charges with their ground state (38 atoms, 12 k-points): 25 min on 16 vCPUs (AMD EPYC).", "Our DFT code, r²SCAN DFPT Γ-point phonons with their ground state (38 atoms, 12 k-points): 8.3 min on 16 vCPUs (AMD EPYC).", "pydefect, finite-size charge corrections, 38 runs: 2 to 3 s each on 4 vCPUs, summing to 83 s.", "Its runs, timed or not, include those on the perfect crystal, and the semilocal search for the defect's structures."]}}